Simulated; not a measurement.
{"formula": "CsCaHF2", "space_group": "P4/mmm", "property": "band gap", "method": {"name": "HSE06, without phonons or spin–orbit coupling, but for the values that name the coupling", "program": "dft"}, "structure": {"cell": {"a": 4.523, "c": 4.562}, "sites": [["Cs", "1a", 0, 0, 0], ["Ca", "1d", 0.5, 0.5, 0.5], ["H", "1c", 0.5, 0.5, 0], ["F", "2e", 0, 0.5, 0.5]], "relaxed_in": "r²SCAN", "starting_structure": "a calculated one from the Alexandria database"}, "values": {"band_gap_eV": 5.6, "gap_type": "indirect", "valence_top_at": "R", "conduction_bottom_at": "X", "least_direct_gap_eV": 5.78, "least_direct_gap_at": "R", "band_gap_with_spin_orbit_eV": 5.59}, "ground_state": {"method": "r²SCAN", "program": "dft", "energy_above_hull_meV_per_atom": 3, "band_gap_eV": 4.91, "magnetic_order": "none"}, "notes_on_the_results": {"notes": ["The gap with spin–orbit coupling is HSE06's, less the 0.01 eV that the coupling takes from the gap in r²SCAN on this structure."], "on_the_method": {"known_error": "In our tests on ten ionic halides to which it gave 4 to 6 eV, HSE06 was 1.1 to 2.6 eV narrower than the measured band gap."}}, "run_times": {"this_property": ["HSE06 single point with band energies (5 atoms, 54 k-points, bands at 3 k-points): 3 s on 16 vCPUs (AMD EPYC).", "r²SCAN+SOC single point with band energies (5 atoms, 5×5×5 k-mesh, with a search for the band edges over many further k-points): 3 s on 16 vCPUs (AMD EPYC).", "Together these used 96 vCPU-seconds.", "Of these, the runs added for a study of the band edges with spin–orbit coupling (methods run: r²SCAN+SOC) used 48 vCPU-seconds.", "A calculation may also rest on runs that weren't added for it."]}}